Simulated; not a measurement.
{"step": "CH3NH* → CH2NH* + H*", "face": "θ-CuAl₂(101)", "about": "Part of a network of reactions for the thermal atomic layer deposition of CuAl2 on itself. The slab was cut from the crystal at rev-vdW-DF2's lattice (a = 6.044, c = 4.870 Å), and is 6.3 Å thick, with its lowest 42% of atoms held and Al and Cu outermost. In rev-vdW-DF2 its surface energy is 20% above that of the lowest face that was tried, (001), at chemical potentials midway between those of the film's equilibria with its two neighbouring solids. In rev-vdW-DF2's tests of this slab with Cl, CO and an adatom, a finer k-mesh than the energies' moved an energy of adsorption by up to 0.03 eV (2.5%), a wider cell (where the site was the same) by 0.01 eV (1.1%), and more held layers by 0.11 eV (10.4%), where the percentages are of those energies' mean size. By rev-vdW-DF2's static energies this ending would take up more Al even at the film's Al-poor limit, so a lone fragment here binds to a face that would probably be partly covered. The film is taken to be this form of the crystal, though it may grow in another, or be amorphous.", "method": "Plane-wave PAW DFT in our DFT code. rev-vdW-DF2 made the structures and vibrations, from starts that learned potentials proposed, and r²SCAN+rVV10, optB88-vdW and RPBE are single points on those structures. optB88-vdW is close kin to rev-vdW-DF2, so their agreement shows little, and RPBE has no dispersion, so it binds large fragments too weakly. A star marks what is adsorbed. Each fragment is alone in its cell on a clean face, where a film that grows is crowded and rough. Energies are electronic, with no zero-point energy unless they say so. The slab is Al48Cu24, with its lowest 30 atoms held, in a cell of 1.41 nm² by 22.5 Å, with a dipole correction. Its k-mesh is 2×2 shifted for structures and 3×3 shifted for energies, which are extrapolated from a Gaussian smearing of 0.2 eV. Each energy had a search for lower electronic states. rev-vdW-DF2's also tested for a magnet, and the other methods have spin only where it found one. Wavenumbers are with the slab held still, so by the reduced mass the stretch of a bond to one of its atoms is too low, by up to about half where that atom is much the lighter. Reactants and products are each at their lowest found, and apart, from runs that aren't among those timed here. Atoms count as bonded within 1.22 times the sum of their covalent radii plus 0.1 Å, and hollows of different stacking aren't told apart.", "search": "The learned potential PET-MAD began 18 scans and 40 guesses with the bonds half made, and refined the lowest, which it also tried at 24 other places. Another learned potential climbed from 32 copies of the lowest tops. DFT tried 4 of the lowest paths, and a lower one may exist. Moves between sites and conformers are taken to be faster than the step. One calculator jumped between all these structures, which is the likely cause of any warning on its trajectory's energy.", "known_errors": ["Against 15 barriers of small molecules on Ru, Rh, Ir and NiAl, derived from measurements (three are those of functionals that match molecular beams, one of them RPBE), the mean absolute error was 0.41 eV (46% of the mean size) in rev-vdW-DF2, 0.50 (55%) in r²SCAN+rVV10, 0.35 (39%) in optB88-vdW and 0.16 (18%) in RPBE. On average rev-vdW-DF2 put the 7 from the gas 0.56 eV (77%) too low, the 5 splittings on the surface 0.29 eV (31%) too low and the 3 recombinations 0.28 eV (22%) too high. In rev-vdW-DF2, 29 differences between them of over 0.2 eV (0.87 on average) were 58% off, and 86% had the right sign. So rev-vdW-DF2 missed our pass mark (0.2 eV and 25%, with differences under 50% off and 85% right in sign). RPBE met it. Trends between faces are barely tested. No measured case had a halogen, a precursor or a large ligand, or was on Mo or a silicide.", "A random 162 steps were searched again on PET-MAD alone, about three times as hard and from another seed. In rev-vdW-DF2 its top was over 0.1 eV lower (about 14% of a typical barrier) in 24, and that much higher in 11. Only 10 of the lower ones were converged saddles that lead to the products, and those were at most 0.5 eV lower.", "As a test of the program alone, VASP made r²SCAN+rVV10 single points on the same structures for 1099 steps of smaller fragments without spin. Its barriers differed from our DFT code's by a mean 0.004 eV (0.6% of their mean size), and by at most 0.03."], "outcome": "The top is a saddle that was converged on DFT's forces, with a negative curvature along its mode. DFT relaxations from its two sides gave the structures before and after it. Those could stop at 0.05 eV/Å, so either may be a shelf and no true minimum.", "top_above_the_reactants_eV": {"rev-vdW-DF2": 1.41, "r²SCAN+rVV10": 1.55, "optB88-vdW": 1.45, "RPBE": 1.46, "range": "0.14 eV, 10% of their mean size (0.14 eV without RPBE)"}, "reaction_energy_eV": {"rev-vdW-DF2": 0.54, "r²SCAN+rVV10": 0.52, "optB88-vdW": 0.52, "RPBE": 0.71, "range": "0.19 eV, 33% of their mean size (0.02 eV without RPBE)", "signs": "agree"}, "rates": {"about": "By transition-state theory, at kT/h over the highest in free energy of the top and the two sides, with no tunnelling, diffusion or count of equivalent paths. Where two fragments meet, a constant is per site, and is to be multiplied by both coverages. The adsorbate's atoms vibrate harmonically on a rigid slab, with imaginary modes and those under 50 cm⁻¹ raised to that, which understates the entropy of what is loosely bound.", "°C": [200, 300, 400], "forward": {"rev-vdW-DF2_zero_point_change_to_the_top_eV": -0.19, "rev-vdW-DF2_prefactor_over_the_top_at_300_°C_per_s": "3.9e+12", "log10_rate_constant_per_s": {"rev-vdW-DF2": [-0.5, 1.8, 3.5], "r²SCAN+rVV10": [-1.9, 0.6, 2.5], "optB88-vdW": [-0.9, 1.5, 3.2], "RPBE": [-1.0, 1.4, 3.1], "range": [1.4, 1.2, 1.0], "range_without_RPBE": [1.4, 1.2, 1.0]}}, "backward": {"rev-vdW-DF2_zero_point_change_to_the_top_eV": -0.04, "rev-vdW-DF2_prefactor_over_the_top_at_300_°C_per_s": "2.9e+13", "log10_rate_constant_per_s": {"rev-vdW-DF2": [4.5, 6.1, 7.3], "r²SCAN+rVV10": [2.9, 4.8, 6.1], "optB88-vdW": [3.8, 5.6, 6.8], "RPBE": [5.8, 7.2, 8.2], "range": [2.9, 2.4, 2.1], "range_without_RPBE": [1.6, 1.3, 1.2]}}}, "in_rev-vdW-DF2": {"apart": {"CH3NH*": "N to 1 Al and 1 Cu", "CH2NH*": "C to 1 Al; N to 1 Al and 1 Cu", "H*": "H to 1 Al and 1 Cu"}, "along_the_path": {"before": {"eV_against_the_top_on_the_structures_mesh": -0.9, "parting_C1–H4_Å": 1.1, "bonded": "N to 1 Al"}, "top": {"eV_against_the_top_on_the_structures_mesh": 0.0, "parting_C1–H4_Å": 1.75, "bonded": "H to 1 Al and 1 Cu; N to 1 Al"}, "after": {"eV_against_the_top_on_the_structures_mesh": -0.19, "parting_C1–H4_Å": 3.13, "bonded": "H to 1 Al and 1 Cu; N to 1 Al"}}, "at_the_top": {"bonds_to_the_slab_Å": {"H4–Cu(s)": [1.75], "H4–Al(s)": [1.98], "N5–Al(s)": [1.94]}, "own_bonds_Å": {"C1–H2": 1.09, "C1–H3": 1.09, "C1–N5": 1.33, "N5–H6": 1.03}, "bader_charge_e": -0.79, "bader_charges_e": {"C1": 0.53, "H2": 0.06, "H3": 0.05, "H4": -0.39, "N5": -1.4, "H6": 0.36}, "work_function_eV": {"clean": 4.6, "with_it": 4.14}, "d_band_centre_of_the_bonded_atoms_when_clean_eV": -3.3, "largest_move_of_a_slab_atom_Å": 0.39, "wavenumbers_cm-1": "671i 111 166 240 307 394 490 763 803 970 1067 1125 1318 1356 1476 3009 3106 3363", "structure_Å": "C1 0.00 0.00 2.04; H2 0.26 0.60 2.91; H3 0.66 -0.84 1.80; H4 0.91 1.07 1.00; N5 -1.26 -0.06 1.62; H6 -1.86 0.67 2.02; Cu(s) 2.03 0.61 -0.26; Al(s) 0.67 2.72 -0.07; Al(s) -2.07 -0.90 0.07"}}, "run_times": ["a search for a fragment's poses with the learned potential PET-MAD (78 atoms): 210 s on 16 vCPUs (AMD EPYC).", "a search for a step's saddles with the learned potential PET-MAD (78 atoms): 500 s on 16 vCPUs (Intel Xeon).", "rev-vdW-DF2 search for a saddle and its ends in our DFT code, with the learned potential PET-MAD choosing the steps, 2 runs (78 atoms): 329 to 626 s each on 16 vCPUs (AMD EPYC).", "rev-vdW-DF2 relaxation of a slab in our DFT code (72 atoms): 53 s on 16 vCPUs (Intel Xeon).", "rev-vdW-DF2 single point on a slab in our DFT code, with a search for lower electronic states, 3 runs (72 to 78 atoms): 18 to 426 s each on 16 vCPUs (AMD EPYC, Intel Xeon).", "r²SCAN+rVV10 single point on a slab in our DFT code, with a search for lower electronic states, 2 runs (72 to 78 atoms): 113 to 152 s each on 16 vCPUs (AMD EPYC, Intel Xeon).", "optB88-vdW single point on a slab in our DFT code, with a search for lower electronic states, 2 runs (72 to 78 atoms): 28 to 48 s each on 16 vCPUs (AMD EPYC).", "RPBE single point on a slab in our DFT code, with a search for lower electronic states, 2 runs (72 to 78 atoms): 21 to 41 s each on 16 vCPUs (AMD EPYC).", "searches for saddles and their ends with a learned potential, and not DFT (78 atoms): 12 s on one shared H100.", "rev-vdW-DF2 force constants of an adsorbate by finite differences in our DFT code (78 atoms): 509 s on 16 vCPUs (AMD EPYC)."]}